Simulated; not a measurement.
{"material": "amorphous Sc₀.₆Zr₀.₄O₁.₇ on monolayer WSe₂", "family": "amorphous insulators on monolayer channels", "design": {"channel": "WSe2", "host": "Sc", "guest": "Zr", "share": 0.4, "nitrogen": 0}, "what": "one periodic stack of amorphous Sc₀.₆Zr₀.₄O₁.₇ and monolayer WSe₂, with two interfaces", "formula": "Sc28W12Zr19H8O84Se24", "method": "A stack is periodic, with one perfect trigonal prismatic sheet of 12 formula units between the two faces of a film of the insulator. The film was melted and quenched alone by the learned potential PET-MAD, with every mass set to 25 u, and four hydrogens on each face, which extra anions balance (two H₂O in an oxide). Restraints kept it within 21 Å, the anions apart, and each hydrogen on an anion near its face. That potential, with D3's dispersion, laid the sheet on the film and set the stack's height. Then r²SCAN+rVV10 relaxed its atoms for up to about eight steps at Γ, and r²SCAN at one other k-point lined up the sheet and the film's middle by the potentials at their atoms. The insulator's edges are medians over 6 cells of the glass alone, which PET-MAD quenched and r²SCAN relaxed. They are from PBE0 with 1/ε∞ of exact exchange, in one snapshot of PET-MAD's zero-point and 300 K vibrations. The sheet is cut from the 2H crystal, as r²SCAN+rVV10 relaxes that. Its edges are the free sheet's in HSE06, each moved as spin–orbit coupling moves r²SCAN's. The code is our DFT code, but for the crystal, the spin–orbit shifts and the glass's ε∞, which are VASP's.", "check_against_measurements": {"summary": "This method failed its check, against 20 barriers for holes by photoemission on MoS₂ and WS₂ of one or more layers. A change of insulator was 1.31 eV off (root mean square), where 0.5 was allowed and predicting no change gives 1.28. The values were 1.0 eV off, and the worst, one each of TiO₂ and ZnO, 2.5 eV. Three changes of channel on silica were 0.95 eV off, against 0.57. Six conduction edges by internal photoemission were from 0.4 eV too low to 1.4 eV too high. These figures are from before hydrogen was tethered to the anions in the melt. The channel's gap, which the barrier for electrons subtracts, is unchecked, as are the density, the permittivity and the bonds.", "properties": {}}, "caveats": ["The barriers rest on the dipoles of the film's faces, which the potential and the assumed amount of hydrogen set, and the standard errors leave that out. The potential feels no long-range field, and nothing keeps a film unpolarised. So a stack's barriers are for the film's middle, between faces whose own can differ by 2 eV. An insulator that is grown on a sheet may meet it quite differently, and its screening of the sheet's gap isn't included.", "A stack has a gap if r²SCAN gives it over 0.3 eV at its one k-point. The others are averaged in, and the mean is unsound if they are the majority.", "By our own rule, a cell is partly crystallised if its cations' strongest Bragg peak is over half a perfect crystal's. Glassy ones have 0.15 to 0.4 of it, and some lie between.", "The hybrid's gaps of these glasses can miss those of real films by about 2 eV either way. Silica's is 9.9 eV against a measured 8.9 (Afanas'ev and Stesmans, 2000).", "The quick quench leaves defects in some films, such as molecules of water, or silicon with under four anions."], "this_stack": {"electron_barrier_ev": 1.213, "hole_barrier_ev": 2.66, "r2scan_gap_at_one_k_point_ev": 2.269}, "mean_of_all_stacks": {"electron_barrier_ev": 1.567, "hole_barrier_ev": 2.307, "percent_with_a_gap": 100.0}, "partly_crystallised": false, "strongest_bragg_peak_of_the_cations": 0.357, "closest_pair_across_without_hydrogen": {"atoms": "Se–O", "angstrom": 3.01}, "hydrogens_on_no_anion": 0, "oxygens_with_two_or_more_hydrogens": 0, "quench_ps": 14.4, "structure_from_learned_potential": {"lattice_angstrom": [[11.424, 0.0, 0.0], [-5.712, 9.894, 0.0], [0.0, 0.0, 24.783]], "sites_fractional": [["W", 0.159, 0.6674, 0.0639], ["Se", 0.8258, 0.334, 0.9964], ["Se", 0.8251, 0.3348, 0.1305], ["W", 0.324, 0.999, 0.0637], ["Se", 0.9931, 0.6681, 0.9965], ["Se", 0.9919, 0.6674, 0.1309], ["W", 0.1586, 0.1675, 0.0641], ["Se", 0.8262, 0.834, 0.9962], ["Se", 0.8254, 0.8338, 0.1307], ["W", 0.3248, 0.5004, 0.0641], ["Se", 0.9928, 0.1678, 0.9965], ["Se", 0.9914, 0.1672, 0.131], ["W", 0.4915, 0.8328, 0.0634], ["Se", 0.1591, 0.5008, 0.9966], ["Se", 0.1581, 0.5006, 0.1313], ["W", 0.4918, 0.3355, 0.0634], ["Se", 0.159, 0.0012, 0.9966], ["Se", 0.1587, 0.0006, 0.1311], ["W", 0.6591, 0.6678, 0.0633], ["Se", 0.3245, 0.3341, 0.997], ["Se", 0.3258, 0.3343, 0.1312], ["W", 0.8265, 0.0003, 0.0634], ["Se", 0.4914, 0.6662, 0.9963], ["Se", 0.4925, 0.6673, 0.1309], ["W", 0.6598, 0.1676, 0.0635], ["Se", 0.3253, 0.8336, 0.9964], ["Se", 0.326, 0.834, 0.1309], ["W", 0.8259, 0.5016, 0.0633], ["Se", 0.4921, 0.1663, 0.9975], ["Se", 0.4909, 0.168, 0.1294], ["W", 0.9924, 0.8344, 0.0638], ["Se", 0.6587, 0.5008, 0.9962], ["Se", 0.6591, 0.5016, 0.1299], ["W", 0.9922, 0.3343, 0.0638], ["Se", 0.659, 0.0003, 0.9965], ["Se", 0.6593, 0.9999, 0.1296], ["O", 0.4735, 0.3099, 0.8992], ["O", 0.9205, 0.2113, 0.7162], ["Zr", 0.2149, 0.6777, 0.6948], ["O", 0.8463, 0.0842, 0.3036], ["Sc", 0.89, 0.5193, 0.7762], ["O", 0.0071, 0.9674, 0.2706], ["O", 0.2323, 0.4824, 0.5453], ["O", 0.5825, 0.5589, 0.8452], ["O", 0.5289, 0.7136, 0.741], ["O", 0.469, 0.5079, 0.3114], ["O", 0.6694, 0.4925, 0.6381], ["O", 0.597, 0.8736, 0.2578], ["O", 0.8887, 0.5868, 0.5595], ["Zr", 0.5392, 0.857, 0.6689], ["Sc", 0.8392, 0.1314, 0.4804], ["Sc", 0.6623, 0.1421, 0.6069], ["O", 0.687, 0.1672, 0.5289], ["O", 0.7051, 0.3571, 0.8185], ["O", 0.6531, 0.9544, 0.4818], ["O", 0.7328, 0.1001, 0.8254], ["O", 0.1126, 0.9175, 0.5655], ["O", 0.0876, 0.2034, 0.8145], ["O", 0.2416, 0.9635, 0.406], ["O", 0.0729, 0.5534, 0.6302], ["O", 0.134, 0.8066, 0.3264], ["O", 0.292, 0.1836, 0.587], ["O", 0.8878, 0.9177, 0.6119], ["O", 0.4247, 0.8695, 0.4343], ["Zr", 0.0802, 0.331, 0.7649], ["O", 0.133, 0.3828, 0.4343], ["Sc", 0.5138, 0.6999, 0.3053], ["Zr", 0.6823, 0.6921, 0.7787], ["O", 0.332, 0.1589, 0.3142], ["Zr", 0.5381, 0.7563, 0.4443], ["Sc", 0.1849, 0.1268, 0.775], ["O", 0.1702, 0.9381, 0.7719], ["O", 0.8877, 0.0809, 0.4118], ["Zr", 0.992, 0.2172, 0.3529], ["O", 0.0653, 0.0505, 0.7048], ["Sc", 0.1887, 0.5114, 0.3654], ["O", 0.9396, 0.3743, 0.7944], ["O", 0.6354, 0.3955, 0.2473], ["Sc", 0.3957, 0.5228, 0.7112], ["O", 0.1497, 0.101, 0.4859], ["O", 0.3316, 0.684, 0.3278], ["O", 0.8222, 0.5173, 0.4441], ["Zr", 0.7594, 0.2088, 0.756], ["Sc", 0.9852, 0.9832, 0.4353], ["Sc", 0.8524, 0.4874, 0.6387], ["Zr", 0.0806, 0.7348, 0.5868], ["O", 0.3874, 0.8465, 0.7245], ["O", 0.6278, 0.8128, 0.367], ["Sc", 0.3461, 0.0342, 0.6144], ["Sc", 0.5235, 0.3617, 0.8251], ["O", 0.0615, 0.2131, 0.6242], ["Sc", 0.8187, 0.3858, 0.3801], ["O", 0.8566, 0.676, 0.7827], ["O", 0.0225, 0.2266, 0.5258], ["O", 0.6797, 0.9944, 0.725], ["O", 0.5448, 0.2296, 0.6209], ["O", 0.8192, 0.2779, 0.4446], ["Zr", 0.0422, 0.3706, 0.5849], ["O", 0.4179, 0.4228, 0.5204], ["Sc", 0.4223, 0.5859, 0.5816], ["Sc", 0.6537, 0.0647, 0.2949], ["O", 0.7247, 0.006, 0.6204], ["Zr", 0.7673, 0.7078, 0.6333], ["Sc", 0.815, 0.8882, 0.3169], ["Sc", 0.5618, 0.3218, 0.6971], ["O", 0.5686, 0.3838, 0.3678], ["Zr", 0.229, 0.2181, 0.6584], ["Zr", 0.1503, 0.9941, 0.3307], ["O", 0.3472, 0.6074, 0.4348], ["O", 0.2225, 0.5258, 0.7404], ["O", 0.2504, 0.3172, 0.7305], ["Zr", 0.1834, 0.5886, 0.4812], ["O", 0.5065, 0.7297, 0.5273], ["O", 0.358, 0.6513, 0.6496], ["Zr", 0.2231, 0.3169, 0.4854], ["O", 0.8478, 0.3237, 0.6038], ["O", 0.6946, 0.8319, 0.8256], ["Sc", 0.0333, 0.0511, 0.56], ["Zr", 0.5242, 0.0466, 0.4792], ["O", 0.3502, 0.3342, 0.4234], ["O", 0.9886, 0.8033, 0.4627], ["Sc", 0.814, 0.655, 0.4961], ["Sc", 0.0015, 0.8105, 0.7295], ["O", 0.6335, 0.6227, 0.4483], ["Sc", 0.3335, 0.3263, 0.3426], ["O", 0.1318, 0.6439, 0.4085], ["O", 0.8417, 0.5623, 0.3389], ["Sc", 0.806, 0.385, 0.5072], ["O", 0.6337, 0.4016, 0.5192], ["O", 0.8078, 0.8133, 0.7099], ["Zr", 0.5458, 0.4198, 0.4501], ["O", 0.4844, 0.9696, 0.6242], ["O", 0.6853, 0.2225, 0.3411], ["O", 0.8777, 0.9652, 0.5069], ["Sc", 0.9816, 0.7033, 0.3862], ["O", 0.1834, 0.3573, 0.3232], ["O", 0.1885, 0.7467, 0.5191], ["Sc", 0.1985, 0.9384, 0.4882], ["Sc", 0.578, 0.8958, 0.7947], ["O", 0.2158, 0.8332, 0.6466], ["O", 0.707, 0.7111, 0.2827], ["O", 0.1131, 0.1263, 0.3723], ["Sc", 0.4985, 0.3569, 0.5804], ["O", 0.5707, 0.1624, 0.7323], ["O", 0.6005, 0.7373, 0.6287], ["O", 0.727, 0.7032, 0.554], ["O", 0.4587, 0.9881, 0.3284], ["O", 0.3769, 0.1854, 0.797], ["O", 0.3799, 0.0202, 0.529], ["O", 0.5457, 0.4689, 0.7453], ["O", 0.9412, 0.8611, 0.3665], ["O", 0.4543, 0.9603, 0.8219], ["O", 0.3956, 0.4238, 0.6384], ["O", 0.6449, 0.1654, 0.2336], ["O", 0.3405, 0.1347, 0.6884], ["O", 0.9383, 0.7003, 0.6554], ["O", 0.7826, 0.3966, 0.713], ["Sc", 0.7047, 0.8704, 0.5557], ["O", 0.9836, 0.391, 0.35], ["O", 0.0079, 0.4569, 0.5177], ["Sc", 0.878, 0.0204, 0.6792], ["O", 0.0589, 0.658, 0.7403], ["Zr", 0.6629, 0.5211, 0.3044], ["O", 0.5219, 0.1937, 0.4379], ["Zr", 0.3069, 0.8307, 0.3651], ["Sc", 0.4965, 0.174, 0.3579], ["Zr", 0.3781, 0.0134, 0.7648], ["H", 0.6168, 0.8743, 0.2199], ["H", 0.5852, 0.1197, 0.2039], ["H", 0.0217, 0.011, 0.236], ["H", 0.6444, 0.3149, 0.2407], ["H", 0.8109, 0.0996, 0.84], ["H", 0.5871, 0.5952, 0.8806], ["H", 0.4102, 0.2155, 0.9046], ["H", 0.7201, 0.3252, 0.8524]]}, "structure_after_r2scan": {"lattice_angstrom": [[11.424, 0.0, 0.0], [-5.712, 9.894, 0.0], [0.0, 0.0, 24.783]], "sites_fractional": [["W", 0.1326, 0.66, 0.0594], ["Se", 0.7986, 0.3264, 0.9917], ["Se", 0.7992, 0.3272, 0.1267], ["W", 0.2986, 0.9918, 0.0597], ["Se", 0.9659, 0.6599, 0.9919], ["Se", 0.9654, 0.6597, 0.1268], ["W", 0.1327, 0.1607, 0.0596], ["Se", 0.7997, 0.8265, 0.9913], ["Se", 0.7991, 0.8266, 0.1267], ["W", 0.2984, 0.4924, 0.0596], ["Se", 0.9665, 0.1604, 0.9918], ["Se", 0.9651, 0.1597, 0.1267], ["W", 0.4654, 0.8262, 0.0589], ["Se", 0.1324, 0.4932, 0.992], ["Se", 0.1318, 0.4929, 0.1269], ["W", 0.4654, 0.3274, 0.0594], ["Se", 0.133, 0.9938, 0.9922], ["Se", 0.1319, 0.9929, 0.1268], ["W", 0.6333, 0.6604, 0.059], ["Se", 0.2987, 0.3267, 0.9922], ["Se", 0.2991, 0.3268, 0.1274], ["W", 0.7996, 0.9928, 0.0588], ["Se", 0.4652, 0.659, 0.9918], ["Se", 0.4662, 0.6599, 0.1265], ["W", 0.6332, 0.1598, 0.0595], ["Se", 0.2987, 0.8264, 0.9918], ["Se", 0.2995, 0.8259, 0.1271], ["W", 0.7989, 0.4934, 0.0592], ["Se", 0.4656, 0.159, 0.9931], ["Se", 0.4652, 0.1601, 0.1263], ["W", 0.9654, 0.8264, 0.0593], ["Se", 0.6319, 0.4928, 0.9918], ["Se", 0.6327, 0.4945, 0.1265], ["W", 0.9653, 0.3266, 0.0592], ["Se", 0.6326, 0.9932, 0.9915], ["Se", 0.633, 0.992, 0.1259], ["O", 0.4553, 0.3105, 0.8955], ["O", 0.9327, 0.2184, 0.7205], ["Zr", 0.2267, 0.6839, 0.6952], ["O", 0.8317, 0.0646, 0.303], ["Sc", 0.9044, 0.5289, 0.7799], ["O", 0.0049, 0.9567, 0.2706], ["O", 0.2406, 0.4906, 0.5482], ["O", 0.6101, 0.5699, 0.848], ["O", 0.5421, 0.7216, 0.7434], ["O", 0.4658, 0.4938, 0.3135], ["O", 0.6848, 0.4998, 0.64], ["O", 0.5762, 0.8537, 0.2586], ["O", 0.9007, 0.5866, 0.5607], ["Zr", 0.5525, 0.8628, 0.6716], ["Sc", 0.8538, 0.1406, 0.4834], ["Sc", 0.6721, 0.15, 0.6158], ["O", 0.6975, 0.1769, 0.5378], ["O", 0.7139, 0.3559, 0.8202], ["O", 0.6683, 0.9652, 0.4863], ["O", 0.7518, 0.107, 0.8277], ["O", 0.1303, 0.9251, 0.5651], ["O", 0.1069, 0.2134, 0.8163], ["O", 0.2608, 0.9761, 0.4042], ["O", 0.087, 0.5608, 0.6306], ["O", 0.1337, 0.7994, 0.3308], ["O", 0.294, 0.1888, 0.5863], ["O", 0.9026, 0.9272, 0.6138], ["O", 0.4498, 0.8946, 0.4325], ["Zr", 0.0945, 0.3404, 0.7682], ["O", 0.1456, 0.395, 0.4371], ["Sc", 0.5078, 0.6861, 0.3081], ["Zr", 0.6985, 0.7013, 0.7805], ["O", 0.329, 0.154, 0.3137], ["Zr", 0.5481, 0.7706, 0.4467], ["Sc", 0.2024, 0.1357, 0.7761], ["O", 0.1895, 0.947, 0.7725], ["O", 0.8988, 0.0906, 0.4143], ["Zr", 0.981, 0.2031, 0.348], ["O", 0.0779, 0.0558, 0.7076], ["Sc", 0.1712, 0.5014, 0.3653], ["O", 0.9542, 0.3838, 0.7973], ["O", 0.639, 0.39, 0.2442], ["Sc", 0.4087, 0.5304, 0.7126], ["O", 0.1598, 0.1022, 0.4838], ["O", 0.3268, 0.672, 0.3312], ["O", 0.8332, 0.5175, 0.4445], ["Zr", 0.772, 0.2167, 0.7597], ["Sc", 0.9912, 0.9836, 0.436], ["Sc", 0.8712, 0.4977, 0.6429], ["Zr", 0.0906, 0.7395, 0.5865], ["O", 0.3975, 0.8501, 0.7258], ["O", 0.6277, 0.8071, 0.368], ["Sc", 0.3541, 0.0369, 0.6124], ["Sc", 0.5371, 0.3716, 0.8259], ["O", 0.0683, 0.2156, 0.628], ["Sc", 0.7956, 0.3687, 0.3814], ["O", 0.8743, 0.688, 0.7843], ["O", 0.0397, 0.2301, 0.5283], ["O", 0.6916, 0.0001, 0.728], ["O", 0.5501, 0.237, 0.6206], ["O", 0.7915, 0.2598, 0.4482], ["Zr", 0.0509, 0.3722, 0.5878], ["O", 0.4226, 0.4229, 0.5199], ["Sc", 0.4308, 0.5927, 0.5833], ["Sc", 0.6369, 0.0481, 0.2934], ["O", 0.7337, 0.0096, 0.6239], ["Zr", 0.779, 0.7145, 0.6357], ["Sc", 0.8121, 0.8747, 0.3169], ["Sc", 0.5787, 0.336, 0.6979], ["O", 0.5837, 0.3771, 0.3684], ["Zr", 0.2395, 0.2226, 0.6597], ["Zr", 0.1496, 0.9853, 0.3299], ["O", 0.3572, 0.6278, 0.4411], ["O", 0.2358, 0.5332, 0.7415], ["O", 0.2636, 0.3242, 0.7313], ["Zr", 0.183, 0.5827, 0.4828], ["O", 0.5272, 0.7355, 0.5298], ["O", 0.371, 0.6566, 0.6516], ["Zr", 0.2328, 0.3181, 0.4858], ["O", 0.8616, 0.3281, 0.613], ["O", 0.7108, 0.8401, 0.8275], ["Sc", 0.0493, 0.0557, 0.561], ["Zr", 0.5489, 0.0678, 0.4812], ["O", 0.3547, 0.3387, 0.4212], ["O", 0.9977, 0.8048, 0.4631], ["Sc", 0.8182, 0.6541, 0.4971], ["Sc", 0.0172, 0.8206, 0.7302], ["O", 0.6451, 0.6253, 0.4487], ["Sc", 0.3164, 0.3141, 0.3413], ["O", 0.131, 0.6398, 0.4102], ["O", 0.8396, 0.5527, 0.3381], ["Sc", 0.8084, 0.3872, 0.5103], ["O", 0.6467, 0.4199, 0.5198], ["O", 0.8223, 0.822, 0.7113], ["Zr", 0.5504, 0.4214, 0.4488], ["O", 0.4936, 0.9757, 0.6285], ["O", 0.6674, 0.1944, 0.346], ["O", 0.8906, 0.9719, 0.5083], ["Sc", 0.9762, 0.6911, 0.3877], ["O", 0.1713, 0.3527, 0.3212], ["O", 0.1949, 0.7472, 0.5185], ["Sc", 0.2131, 0.9431, 0.4868], ["Sc", 0.5931, 0.9037, 0.7974], ["O", 0.2265, 0.838, 0.6465], ["O", 0.6995, 0.6993, 0.2832], ["O", 0.113, 0.1231, 0.3691], ["Sc", 0.5088, 0.3645, 0.5806], ["O", 0.5918, 0.1719, 0.7249], ["O", 0.6121, 0.7412, 0.631], ["O", 0.7471, 0.7136, 0.5564], ["O", 0.4417, 0.9753, 0.3236], ["O", 0.4018, 0.2014, 0.79], ["O", 0.3932, 0.0245, 0.5289], ["O", 0.5607, 0.4815, 0.7471], ["O", 0.9426, 0.8575, 0.3678], ["O", 0.4809, 0.9868, 0.8185], ["O", 0.4101, 0.4301, 0.6393], ["O", 0.6373, 0.1534, 0.2316], ["O", 0.3461, 0.1336, 0.6871], ["O", 0.953, 0.7106, 0.6556], ["O", 0.7953, 0.4106, 0.717], ["Sc", 0.7199, 0.8791, 0.5583], ["O", 0.9658, 0.3718, 0.3545], ["O", 0.0052, 0.4411, 0.519], ["Sc", 0.8928, 0.0302, 0.681], ["O", 0.0684, 0.6622, 0.7399], ["Zr", 0.6609, 0.5098, 0.303], ["O", 0.5209, 0.2053, 0.4428], ["Zr", 0.3093, 0.8239, 0.3679], ["Sc", 0.4793, 0.156, 0.3627], ["Zr", 0.396, 0.0249, 0.7601], ["H", 0.6013, 0.8545, 0.2214], ["H", 0.5616, 0.1145, 0.2072], ["H", 0.0156, 0.989, 0.234], ["H", 0.6469, 0.3082, 0.2396], ["H", 0.8277, 0.1039, 0.8435], ["H", 0.6151, 0.606, 0.8835], ["H", 0.3919, 0.2155, 0.8987], ["H", 0.7306, 0.3252, 0.8543]]}, "definitions": "The barrier for holes is the channel's valence edge less the insulator's, and that for electrons is the insulator's conduction edge less the channel's. By our own rule, the glass's valence edge passes over one filled level for every 20 anions, which in oxides usually puts it 0.2 to 0.7 eV under the highest, and with nitrogen can put it further. Its conduction edge passes over up to as many empty levels that are spread over fewer than ten atoms.", "run_times": ["r²SCAN and HSE06 on the channel in our DFT code, 2 runs (3 to 12 atoms): 24 to 45 s each on 16 vCPUs (AMD EPYC, Intel Xeon).", "melt, quench and vibrations of the glass with PET-MAD, 6 runs (108 atoms): 1,836 to 2,384 s each on 4 vCPUs (AMD EPYC).", "r²SCAN relaxation of the glass in our DFT code, 6 runs (108 atoms): 117 to 609 s each on 16 vCPUs (AMD EPYC, Intel Xeon).", "levels of the glass in our DFT code, once with HSE06 and twice with dielectric-dependent PBE0, 6 runs (108 atoms): 247 to 283 s each on 16 vCPUs (AMD EPYC).", "melt and quench of the film with PET-MAD, 16 runs (139 atoms): 2,027 to 5,339 s each on 4 vCPUs (AMD EPYC).", "relaxation of the sheet on the film with PET-MAD and D3, 16 runs (175 atoms): 503 to 1,194 s each on 4 vCPUs (AMD EPYC).", "r²SCAN+rVV10 relaxation of the stack in our DFT code, 16 runs (175 atoms): 86 to 347 s each on 16 vCPUs (AMD EPYC)."]}